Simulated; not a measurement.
{"subject": "Segregation of Al to the coincidence interface of Mo(110) with Ta-terminated WC-type TaN(0001)", "series": ["Guests at the coincidence interface of Mo(110) with Ta-terminated WC-type TaN(0001), in which the guest changes", "Al at the interfaces of Mo (bcc), in which the other material or the faces that meet changes"], "method": "Plane-wave PAW r²SCAN, at a cutoff of 510 eV, with no spin–orbit coupling, zero-point energy or entropy. The periodic cell has 188 sites and one guest for every 1.05 nm² of the interface, 7.7 Å from its images. Its size is fixed, and its second interface, whose atoms are held, is 13.5 Å away across the Mo. The learned potential PET-MAD proposed forms at the interface from 45 starts. r²SCAN relaxed 8 of those forms, mostly the likeliest to be lowest. The perfect crystal, in a cell of 128 sites, was searched likewise. The starts had the guest both on sites and in holes, and an atom that it replaces goes to the perfect crystal. A guest beside a vacancy wasn't tried, and a large one may lie lower there. Nor was it tried on the sites of the TaN or inside that, where it may lie lower. Relaxations ran to 0.015 eV/Å, looser than the program's default, on 3 k-points with a Gaussian smearing of 0.25 eV. Each energy is a single point on 23 k-points, at a smearing of 0.15 eV, with a search for lower electronic states, extrapolated to no smearing. In those the program solves a few k-points and interpolates to the rest, which isn't its default, and the search's trials take a coarser mesh. The other cells' meshes are about as dense. The other methods are such single points on r²SCAN's lowest structures, scaled to their own volume of Mo: PBEsol (480 eV, lengths × 0.9932) and RPBE (480 eV, lengths × 1.008). Neighbours are an element's atoms up to 1.25 times as far as its nearest. A segregation energy is a form's energy less that of the guest's lowest form in the perfect crystal, so a negative one means that the interface binds it. Whether the guest would dissolve or precipitate isn't tested.", "known_errors": "In our tests on 6 cases at interfaces, twice the area moved the lowest segregation energy by 0.04 eV on average (8% of the mean size, and at most 0.11 eV), and the change in the work of separation by 0.07 eV on average (8% of the mean size, and at most 0.18 eV). Harder searches on other potentials found a form over 0.05 eV lower, in the bulk or at the interface, in none of 20 random cases, and on the faces in 4 of 20. None of those tests had a compound wire or SiO2. ", "lab_check": "Too few measurements could be compared to pass or fail our segregation energies at interfaces. Against the only one, a loosely measured enthalpy at Al's interface with Al₂O₃, r²SCAN bound the guest too weakly, by 57% of the measured size.", "clean_interface": {"method": "r²SCAN", "surface_cells_of_wire_and_partner": [15, 14], "angle_between_their_shortest_lattice_vectors_deg": 0.4, "wire_strain_percent": 0, "partner_principal_strains_percent": [1.4, -0.7], "wire_thickness_A": 13.5, "partner_thickness_A": 11.0, "wire_atoms_in_a_full_layer": 15, "wire_atoms_added_at_the_interface": 0, "wires_outer_layers": [{"atoms": 15, "spacing_from_the_partners_first_layer_A": 2.37}], "pairs_across_the_interface": {"Mo-N": {"shortest_A": 3.87}, "Mo-Ta": {"shortest_A": 2.72, "within_3.89_A": {"pairs_per_nm2": 53.2, "mean_A": 3.09}}}, "work_of_separation_J_m2": 5.8, "work_of_parting_one_layer_within_the_wire_J_m2": 6.04, "found_by": "learned potentials' searches over translations and the number of the wire's atoms, with the lowest forms relaxed in r²SCAN. The orientation and termination were chosen, and the interface was kept sharp."}, "in_the_perfect_crystal": [{"form": "in place of Mo", "r²SCAN": {"site_without_the_guest": {"neighbours": "14 Mo at a mean 2.91 Å", "Voronoi_volume_A3": 15.6}, "guest_to_neighbours_A": {"Mo": [2.76, 2.76, 2.76, 2.76, 2.76, 2.76, 2.76, 2.76, 3.11, 3.11, 3.11, 3.11, 3.11, 3.11]}, "guest_Voronoi_volume_A3": 15.9, "largest_move_of_the_host_A": 0.04, "guest_Bader_charge_e": 1.03}}], "at_the_interface": [{"form": "in place of Mo, 1.2 Å from the plane", "such_places_per_nm2": 0.95, "r²SCAN": {"site_without_the_guest": {"neighbours": "10 Mo at a mean 2.90 Å and 3 Ta at a mean 2.98 Å", "Voronoi_volume_A3": 16.3}, "guest_to_neighbours_A": {"Mo": [2.7, 2.71, 2.72, 2.72, 2.81, 2.82, 3.07, 3.1, 3.1, 3.24], "Ta": [2.77, 3.0, 3.06]}, "guest_Voronoi_volume_A3": 16.4, "largest_move_of_the_host_A": 0.08, "guest_Bader_charge_e": 0.93, "segregation_energy_eV": -0.18}}, {"form": "in place of Mo, 1.2 Å from the plane", "such_places_per_nm2": 0.95, "r²SCAN": {"site_without_the_guest": {"neighbours": "10 Mo at a mean 2.89 Å and 3 Ta at a mean 2.96 Å", "Voronoi_volume_A3": 16.2}, "guest_to_neighbours_A": {"Mo": [2.69, 2.71, 2.72, 2.73, 2.8, 2.82, 3.06, 3.08, 3.1, 3.23], "Ta": [2.77, 3.01, 3.05]}, "guest_Voronoi_volume_A3": 16.3, "largest_move_of_the_host_A": 0.08, "guest_Bader_charge_e": 0.91, "segregation_energy_eV": -0.16}}, {"form": "in place of Mo, 1.2 Å from the plane", "such_places_per_nm2": 0.95, "r²SCAN": {"site_without_the_guest": {"neighbours": "10 Mo at a mean 2.91 Å and 3 Ta at a mean 2.99 Å", "Voronoi_volume_A3": 16.5}, "guest_to_neighbours_A": {"Mo": [2.7, 2.71, 2.72, 2.72, 2.81, 2.81, 3.09, 3.09, 3.12, 3.24], "Ta": [2.77, 2.95, 3.13]}, "guest_Voronoi_volume_A3": 16.4, "largest_move_of_the_host_A": 0.16, "guest_Bader_charge_e": 0.93, "segregation_energy_eV": -0.11}}, {"form": "in place of Mo, 1.2 Å from the plane", "such_places_per_nm2": 0.95, "r²SCAN": {"site_without_the_guest": {"neighbours": "10 Mo at a mean 2.90 Å and 3 Ta at a mean 2.94 Å", "Voronoi_volume_A3": 16.2}, "guest_to_neighbours_A": {"Mo": [2.69, 2.71, 2.73, 2.75, 2.79, 2.82, 3.05, 3.06, 3.1, 3.2], "Ta": [2.77, 2.96, 3.11]}, "guest_Voronoi_volume_A3": 16.3, "largest_move_of_the_host_A": 0.11, "guest_Bader_charge_e": 0.88, "segregation_energy_eV": -0.07}}, {"form": "in place of Mo, 3.5 Å from the plane", "such_places_per_nm2": 0.95, "r²SCAN": {"site_without_the_guest": {"neighbours": "14 Mo at a mean 2.91 Å", "Voronoi_volume_A3": 15.6}, "guest_to_neighbours_A": {"Mo": [2.75, 2.75, 2.75, 2.75, 2.77, 2.77, 2.77, 2.77, 3.04, 3.06, 3.1, 3.11, 3.13, 3.13]}, "guest_Voronoi_volume_A3": 15.8, "largest_move_of_the_host_A": 0.07, "guest_Bader_charge_e": 0.94, "segregation_energy_eV": 0.02}}, {"form": "in place of Mo, 1.2 Å from the plane (the roomiest site)", "such_places_per_nm2": 0.95, "r²SCAN": {"site_without_the_guest": {"neighbours": "10 Mo at a mean 2.92 Å and 4 Ta at a mean 3.14 Å", "Voronoi_volume_A3": 16.6}, "guest_to_neighbours_A": {"Mo": [2.71, 2.72, 2.73, 2.73, 2.79, 2.81, 3.08, 3.1, 3.15, 3.22], "Ta": [2.78, 2.9, 3.23]}, "guest_Voronoi_volume_A3": 16.6, "largest_move_of_the_host_A": 0.2, "guest_Bader_charge_e": 0.91, "segregation_energy_eV": 0.07}}, {"form": "in place of Mo, 3.4 Å from the plane (the tightest site)", "such_places_per_nm2": 0.95, "r²SCAN": {"site_without_the_guest": {"neighbours": "14 Mo at a mean 2.91 Å", "Voronoi_volume_A3": 15.6}, "guest_to_neighbours_A": {"Mo": [2.71, 2.75, 2.76, 2.76, 2.77, 2.77, 2.78, 2.78, 3.07, 3.09, 3.12, 3.12, 3.13, 3.13]}, "guest_Voronoi_volume_A3": 15.9, "largest_move_of_the_host_A": 0.1, "guest_Bader_charge_e": 1.04, "segregation_energy_eV": 0.18}}], "lowest_form": {"segregation_energy_eV": {"r²SCAN": -0.18, "PBEsol": -0.13, "RPBE": -0.14}, "agreement": "The methods agree on the sign. In r²SCAN, PBEsol and RPBE the interface binds the guest. They span 0.05 eV, or 28% of the largest."}, "cohesion": {"method": "The cell is parted between its two materials by 13 Å of vacuum, with a dipole correction, and relaxed. The change in the work of separation is the guest's energy on the faces less that in its lowest form at the interface (Rice and Wang's measure), so a positive one strengthens it and a negative one embrittles it. This is ideal brittle parting, with no plasticity, and it matters only as far as the guest gathers there. r²SCAN relaxed 3 of the potential's forms on the faces. The two materials stay joined at the cell's second interface.", "lab_check": "This sort missed its lab check, of the sign of a guest's effect on adhesion. With the guest in the lowest form that counted on either face, r²SCAN (in some cases r²SCAN+rVV10) had the right sign in 12 of 13 cases where it lowers a measured adhesion, and in 6 of 11 where it raises one (3 of 11 before we found values on oxides' faces unsound, and stopped counting them). With the guest kept on the wire's face those were 9 of 13 and 9 of 11. Most of the measurements are loose, and a bare face can be far more reactive than a real one.", "doubts": ["Some of these results are doubtful; see the notes after them."], "with_the_guest_on_the_face_of_the_wire": {"form": "in place of Mo, in the outermost plane of the face of Mo", "r²SCAN": {"site_without_the_guest": {"neighbours": "10 Mo at a mean 2.87 Å"}, "guest_to_neighbours_A": {"Mo": [2.79, 2.79, 2.79, 2.79, 2.8, 2.8, 3.08, 3.08, 3.15, 3.15]}, "largest_move_of_the_host_A": 0.09, "guest_Bader_charge_e": 0.57, "change_in_work_function_eV": 0.01, "segregation_energy_eV": -0.8}, "change_in_work_of_separation_eV_per_guest": {"r²SCAN": -0.62, "PBEsol": -0.67, "RPBE": -0.6}, "at_this_coverage": {"r²SCAN": {"J_m2": -0.09, "percent_of_the_clean_work": -1.6}}, "agreement": "The methods agree on the sign. In r²SCAN, PBEsol and RPBE it lowers the work of separation of the interface. They span 0.07 eV, or 10% of the largest."}, "with_the_guest_on_the_face_of_the_other_material": {"form": "added, 2.0 Å beyond the outermost plane of the face of TaN", "r²SCAN": {"guest_to_neighbours_A": {"Ta": [2.69, 2.69, 2.7]}, "largest_move_of_the_host_A": 0.07, "guest_Bader_charge_e": -0.11, "change_in_work_function_eV": -0.36, "segregation_energy_eV": 0.14}, "change_in_work_of_separation_eV_per_guest": {"r²SCAN": 0.32, "PBEsol": 0.48, "RPBE": 0.34}, "at_this_coverage": {"r²SCAN": {"J_m2": 0.05, "percent_of_the_clean_work": 0.8}}, "agreement": "The methods agree on the sign. In r²SCAN, PBEsol and RPBE it raises the work of this parting, which isn't the easiest. They span 0.16 eV, or 33% of the largest."}, "notes_on_the_results": {"doubts": ["In r²SCAN, on the faces, the cell without the guest is magnetic, which may be an artefact."]}}, "structure": {"about": "The lowest form at the interface, relaxed in r²SCAN, in Å, from the guest outwards. The interface is normal to z.", "cell": [[0.0, 7.718, 0.0], [-13.643, 0.0, 0.0], [-0.869, -1.413, 24.556]], "atoms": "Al 0.00 0.00 0.00; Mo 0.88 1.24 -2.23; Mo 2.71 -0.02 0.05; Mo 0.85 -2.58 0.02; Mo -0.98 2.53 0.01; Ta -1.37 -0.30 2.39; Mo -0.98 -1.39 -2.23; Mo -2.81 -0.12 0.03; Ta 1.58 -0.95 2.36; Ta 0.61 1.81 2.39; Mo 1.74 -1.34 -2.15; Mo -1.84 1.16 -2.20; Mo 1.74 2.57 0.04; Mo -1.87 -2.65 0.02; Ta -0.39 -3.12 2.42; N -0.06 -1.41 3.85; Ta -2.34 2.53 2.42; N -1.04 1.39 3.86; N 1.90 0.79 3.85; Mo 3.59 1.20 -2.17; Mo -0.06 3.78 -2.20; Mo -3.71 2.42 -0.02; Mo -0.05 -0.11 -4.43; Mo 3.57 -2.64 0.07; Ta 3.54 1.33 2.39; Mo -3.69 -1.42 -2.23; Ta -3.32 -2.37 2.41; Ta -4.30 0.44 2.41; N -2.99 -0.74 3.88; Ta 2.57 -3.69 2.39; Mo 2.69 3.78 -2.17; Mo 4.51 2.47 0.08; Mo -0.96 2.46 -4.43; Mo 2.68 -0.10 -4.41; Mo -2.79 3.74 -2.25; N 2.87 -1.95 3.85; Mo 4.50 -1.40 -2.17; Mo -4.60 1.15 -2.22; Mo 0.86 -2.68 -4.42; Mo -2.79 -0.11 -4.43; Ta 4.50 -1.38 2.40; N 0.92 3.54 3.85; Mo 1.77 2.47 -4.41; Mo -4.62 -2.78 -0.04; Mo 5.41 -0.15 0.07; Ta -1.36 -0.25 5.28; Mo -1.87 -2.69 -4.43; Mo -5.51 -0.22 0.00; Ta 1.56 -0.83 5.28; N -2.02 -3.54 3.88; Ta 0.59 1.93 5.28; N -3.97 2.03 3.88; Ta -0.38 -3.02 5.29; N 4.83 0.30 3.87; N 3.85 3.03 3.87; Mo 3.57 -2.67 -4.39; Mo -3.69 2.45 -4.42; Ta -2.34 2.53 5.29; Ta 3.51 1.39 5.29; Ta -5.27 3.22 2.40; Ta -3.31 -2.42 5.30; Mo 4.49 2.47 -4.41; Mo 6.31 1.16 -2.18; Mo 0.87 1.17 -6.65; Ta -4.28 0.35 5.29; Mo -6.41 2.35 0.03; Mo -0.97 -1.40 -6.65; N -0.06 -1.36 6.73; Ta 2.54 -3.58 5.29; Mo 6.33 -2.76 0.06; Ta -6.24 -1.76 2.40; Mo 5.40 3.74 -2.16; N -4.94 -2.92 3.88; Ta 6.43 0.96 2.40; Mo -6.43 -1.42 -2.19; Mo -4.62 -2.69 -4.44; N -1.03 1.41 6.73; Mo 5.40 -0.11 -4.42; Ta 5.47 3.65 2.40; Mo -1.88 1.17 -6.65; Mo -5.52 3.72 -2.21; Mo 1.78 -1.40 -6.65; N 1.89 0.83 6.73; N -5.90 -0.17 3.88; Ta 4.49 -1.35 5.29; Mo -5.52 -0.12 -4.43; N 5.80 -2.42 3.88; N -2.98 -0.76 6.73; N 2.86 -1.92 6.73; Mo -0.05 3.74 -6.64; Mo 3.59 1.18 -6.65; Mo -3.70 -1.41 -6.66; N -2.01 -3.53 6.73; N 0.92 -4.13 6.73; N -3.96 2.00 6.73; Ta -5.26 3.11 5.30; Mo 2.68 3.76 -6.66; Mo -2.80 3.74 -6.66; Mo 6.31 -2.69 -4.42; Mo 4.50 -1.39 -6.67; Mo -6.43 2.45 -4.43; Mo -4.62 1.16 -6.67; N 4.81 0.30 6.74; Ta -1.36 -0.23 8.17; N -6.87 2.57 3.88; N 3.84 3.05 6.74; Ta 1.56 -0.83 8.18; Ta 6.44 0.89 5.29; Ta -6.23 -1.86 5.29; Ta 0.59 1.94 8.18; Ta 5.46 -4.09 5.29; Ta -0.38 -3.01 8.18; Mo -0.06 -0.11 -8.84; N -4.93 -2.96 6.74; Ta -2.34 2.54 8.17; N -5.91 -0.21 6.74; Ta 3.51 1.38 8.18; Ta -3.31 -2.41 8.18; N 5.79 -2.44 6.74; Mo -0.96 2.44 -8.84; Ta -4.29 0.35 8.18; Mo 6.30 1.17 -6.67; Mo 2.68 -0.10 -8.89; Ta 2.54 -3.59 8.18; Mo 0.85 -2.67 -8.86; Mo -2.78 -0.15 -8.87; Mo 5.40 3.75 -6.67; Mo -6.43 -1.41 -6.68; Mo 1.77 2.48 -8.87; Ta 4.49 -1.36 8.18; Mo -5.52 3.73 -6.67; Mo -1.87 -2.71 -8.85; N -0.06 -1.37 9.61; N -1.04 1.42 9.59; N 1.90 0.79 9.62; Mo -3.70 2.43 -8.88; N -6.88 2.54 6.74; Mo 3.59 -2.67 -8.90; N -3.00 -0.73 9.59; Ta -5.26 3.11 8.18; N 2.88 -1.96 9.62; Mo 4.50 2.47 -8.91; Mo -4.62 -2.72 -8.89; N -2.02 -3.51 9.59; Mo 5.40 -0.11 -8.92; Ta 6.44 0.88 8.18; Ta -6.23 -1.86 8.18; Mo -5.52 -0.14 -8.90; N 0.92 -4.16 9.62; N -3.97 2.04 9.59; Ta 5.46 -4.10 8.18; N 4.83 0.29 9.60; N 3.85 3.02 9.61; Ta -1.36 -0.23 11.06; N -4.93 -2.92 9.59; Mo 0.85 1.18 -11.08; Ta 1.59 -0.94 11.08; Ta 0.60 1.85 11.07; Mo -0.98 -1.44 -11.10; Mo 6.31 -2.69 -8.93; Mo -6.43 2.44 -8.92; N -5.90 -0.18 9.59; Mo -1.90 1.11 -11.07; Mo 1.77 -1.34 -11.07; N 5.80 -2.44 9.60; Ta -0.39 -3.06 11.06; Ta -2.34 2.59 11.05; Ta 3.54 1.29 11.08; Mo -0.07 3.72 -11.11; Mo 3.58 1.28 -11.13; Mo -3.70 -1.52 -11.08; Ta -3.32 -2.32 11.06; Ta -4.29 0.46 11.07; Ta 2.57 -3.70 11.08; Mo -2.80 3.65 -11.06; Mo 2.67 3.84 -11.09; Ta 4.51 -1.41 11.08; Mo -4.59 1.05 -11.11; N -6.87 2.55 9.59; Mo 4.49 -1.32 -11.15; Ta -5.26 3.21 11.08; Ta -6.24 -1.78 11.08; Mo 6.32 1.16 -11.16; Mo -5.49 3.65 -11.14; Mo -6.41 -1.46 -11.16; Mo 5.40 3.78 -11.16; Ta 5.47 -4.11 11.07; Ta -7.20 0.92 11.07"}, "run_times": ["relaxations with the learned potential PET-MAD, which propose the guest's sites, 3 runs (128 to 188 atoms): 113 to 349 s each on 16 vCPUs (AMD EPYC, Intel Xeon).", "r²SCAN relaxation, 4 runs (128 to 129 atoms): 151 to 842 s each on 8 vCPUs (AMD EPYC).", "r²SCAN single point, with a search for lower electronic states, in the DFT code, 2 runs (128 to 188 atoms): 35 to 348 s each on one H200.", "r²SCAN single point, with a search for lower electronic states, in the DFT code, 9 runs (128 to 188 atoms): 600 to 3,030 s each on 16 vCPUs (AMD EPYC, Intel Xeon).", "PBEsol stresses of the perfect crystal, for its lattice, in the DFT code (1 atoms): 5 s on 16 vCPUs (AMD EPYC).", "PBEsol single point, with a search for lower electronic states, in the DFT code, 3 runs (128 to 188 atoms): 36 to 40 s each on one H200.", "PBEsol single point, with a search for lower electronic states, in the DFT code, 2 runs (128 to 188 atoms): 269 to 805 s each on 16 vCPUs (AMD EPYC).", "RPBE stresses of the perfect crystal, for its lattice, in the DFT code (1 atoms): 4 s on 16 vCPUs (AMD EPYC).", "RPBE single point, with a search for lower electronic states, in the DFT code, 3 runs (128 to 188 atoms): 29 to 45 s each on one H200.", "RPBE single point, with a search for lower electronic states, in the DFT code, 2 runs (128 to 188 atoms): 164 to 1,008 s each on 16 vCPUs (AMD EPYC, Intel Xeon).", "r²SCAN relaxation, 13 runs (188 to 189 atoms): 337 to 1,825 s each on 16 vCPUs (AMD EPYC, AMD EPYC 9755, Intel Xeon).", "r²SCAN relaxation, 2 runs (188 atoms): 21 to 25 s each on one H100.", "r²SCAN single point, with a search for lower electronic states, in the DFT code, 2 runs (188 to 189 atoms): 117 to 178 s each on one H100.", "PBEsol single point, with a search for lower electronic states, in the DFT code, 2 runs (188 to 189 atoms): 47 to 60 s each on one H100.", "RPBE single point, with a search for lower electronic states, in the DFT code, 2 runs (188 to 189 atoms): 68 to 73 s each on one H100."]}